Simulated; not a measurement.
{"formula": "LiCu2MnCl6", "space_group": "C2/c", "property": "Bader charges", "method": {"name": "r²SCAN+U (U = 1.7 eV on Mn), with Bader's analysis of the density", "program": "our DFT code", "known_error": "In our tests on over 100 crystals, our DFT code's and VASP's mean charges of an element differed by 0.01 e in the median, and by about 0.3 e at most, in perchlorates, where our DFT code's match a calculation with all the electrons."}, "notes": ["Sites are numbered by element in the order of the structure's list, and are given only where an element's atoms differ by 0.05 e or more.", "A Bader charge is not an oxidation state: in a salt it's usually smaller, and in an alloy it also counts how the atoms share the space.", "Our own script averages the atoms' charges, and gives any maximum of the density on a bond between two like atoms of a non-metal or metalloid to those atoms.", "Electrons between the atoms, as in an electride, count as an atom's unless the density has a maximum there.", "The remaining notes are on the crystal's structure and ground state.", "r²SCAN binds monovalent Cu in halides too weakly against divalent Cu and the metal, by 0.3 to 0.5 eV for each Cu atom in our tests against measurement. So it makes the real CuCl, CuBr and CuI unstable, and halides with less Cu too stable.", "r²SCAN+U can choose the wrong magnetic order, or give one to a crystal that really has none."], "caution": "The crystal's structure or ground state is in some doubt; see the notes after the results.", "values": {"mean_charges_e": {"Li": 0.92, "Cu": 0.87, "Mn": 1.46, "Cl": -0.69}, "charges_of_unlike_sites_e": {"Cl1": -0.74, "Cl2": -0.69, "Cl3": -0.62}, "mean_basin_volumes_Å3": {"Li": 3.7, "Cu": 13.8, "Mn": 11.4, "Cl": 28.0}}, "structure": {"cell": {"a": 12.041, "b": 11.309, "c": 6.321, "beta": 102.02}, "sites": [["Li", "4e", 0, 0.2415, 0.25], ["Cu", "8f", 0.1682, 0.0844, 0.7908], ["Mn", "4e", 0, 0.5915, 0.25], ["Cl", "8f", 0.1186, 0.4195, 0.132], ["Cl", "8f", 0.1233, 0.2577, 0.6225], ["Cl", "8f", 0.1269, 0.0886, 0.1207]], "relaxed_in": "r²SCAN+U (U = 1.7 eV on Mn)", "starting_structure": "a calculated one from the Alexandria database"}, "ground_state": {"method": "r²SCAN+U", "program": "our DFT code", "energy_above_hull_meV_per_atom": 29, "magnetic_order": "ferrimagnetic", "kind_of_order_is_decided_in_this_method": false}, "notes_on_the_results": {"notes": ["The remaining notes are on the crystal's structure and ground state.", "The magnetic order is undecided, since the lowest states are too close to rank with confidence.", "The crystal comes out as a metal with its U, which suits insulators: a U favours moments, and an order of charges or orbitals that would open a gap can be missed."]}, "run_times": {"this_property": ["Our DFT code, r²SCAN+U single point with Bader charges (20 atoms, 224 k-points, spin-polarised): 3.3 min on 16 vCPUs (Intel Xeon)."]}}